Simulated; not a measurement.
{"formula": "YVO4", "space_group": "I4_1/a", "property": "relaxed structure and formation energy", "method": {"name": "r²SCAN", "program": "dft", "known_error": "On oxides and halides in our tests, it missed measured formation enthalpies by 0.07 eV per atom and volumes by 1% on average. Its competing phases and elements may have used any of our builds. Put on one zero, their energies agreed within 0.13 meV per atom in nine of ten, but about one magnetic run in fifty ended in another state."}, "notes": ["A learned potential took the relaxation's first steps, and DFT finished it. No distortion of lower symmetry was looked for, except any that an order of spins or orbitals brings, so the crystal may be unstable against one.", "The hull is built from a list of measured and predicted phases of these elements, in the same method. Most of those were relaxed by a learned potential and then loosely by DFT, which in a few left the potential's cell as it was.", "In our tests the cohesive energies of 22 transition metals missed by 0.4 eV per atom on average, and a compound carries its elements' errors in proportion.", "The formation energy is relative to hcp Y (ferromagnetic in r²SCAN, unlike the real metal; the moments lower that metal by about 40 meV per Y atom), bcc V and O₂ molecules.", "A real form can lie above another if it is made at high pressure or temperature. DFT can also misrank two forms, as r²SCAN puts rutile above anatase, and hcp Co above bcc.", "In our tests on thirteen oxides of pentavalent V, the gap in r²SCAN was from 13% narrower than the measured one to 30% wider, and more often wider."], "structure": {"origin_choice": 2, "cell": {"a": 5.028, "c": 11.203}, "sites": [["Y", "4a", 0, 0.25, 0.125], ["V", "4b", 0, 0.25, 0.625], ["O", "16f", 0.1446, 0.0034, 0.2946]], "relaxed_in": "r²SCAN", "before_relaxation": {"source": "a calculated one from the Open Quantum Materials Database", "space_group": "C2/c", "cell": {"a": 7.053, "b": 11.114, "c": 5.001, "beta": 133.43}, "sites": [["Y", "4e", 0, 0.1255, 0.25], ["V", "4e", 0, 0.62, 0.25], ["O", "8f", 0.1441, 0.2941, 0.6402], ["O", "8f", 0.245, 0.0427, 0.8428]]}}, "values": {"formation_energy_eV_per_atom": -3.27, "energy_above_hull_meV_per_atom": 24, "cohesive_energy_eV_per_atom": 6.63, "band_gap_eV": 3.17, "gap_is_direct": true, "least_direct_gap_eV": 3.17, "density_g_per_cm3": 4.78, "volume_Å3_per_atom": 11.8, "magnetic_order": "none", "dimensions_of_bonding": 3, "is_polar": false, "nearest_neighbours_Å": {"V–O": 1.72, "Y–O": 2.35}, "neighbours": {"Y": "8 O (4 at 2.35 and 4 at 2.38 Å) [YO₈ triangular dodecahedron]", "V": "4 O at 1.72 Å [VO₄ tetrahedron, angles 106 to 117°]", "O": "1 V at 1.72 Å and 2 Y at 2.35 and 2.38 Å"}, "shortest_distances_of_other_pairs_Å": {"Y–V": 3.56, "Y–Y": 3.76, "V–V": 3.76}, "lowest_mixture_of_other_formulas": [{"formula": "Y5V2O12", "space_group": "C2/m", "share_of_atoms": 0.633, "formation_energy_eV_per_atom": -3.516, "structure_is_from": "Alexandria"}, {"formula": "V2O5", "space_group": "P4/n", "share_of_atoms": 0.35, "formation_energy_eV_per_atom": -2.478, "structure_is_from": "our own calculations"}, {"formula": "O2", "space_group": "C2/m", "share_of_atoms": 0.017, "formation_energy_eV_per_atom": -0.028, "structure_is_from": "the Materials Project"}], "energy_above_that_mixture_meV_per_atom": -176}, "measured": ["The measured bulk modulus is 138 ± 8 GPa, at room temperature, by high-pressure x-ray diffraction, on a powder (quoted by Errandonea and Garg, arXiv:1805.12418, 2018).", "The measured highest Raman-active phonon that isn't an LO mode is 828 cm⁻¹, in a phase made by pressure, at room temperature, by Raman scattering (Jayaraman et al., Journal of Physics and Chemistry of Solids, 1987).", "Measured on YVO4 (I41/amd): band gap 3.78 eV (optical absorption).", "Measured on YVO4 (I41/amd): band gap 3.5 eV (host of activated phosphor).", "Measured on YVO4 (I41/amd): band gap 3.8 eV.", "Measured on YVO4 (I41/amd): density 4.22 g/cm³ (298 K).", "Measured on YVO4 (I41/amd): density 4.23 g/cm³ (single crystal, 300 K).", "Measured on YVO4 (I41/amd): optical gap 4.0 eV (absorption edge, approximate).", "Measured on YVO4 (I41/amd): optical gap 4.0 eV (approximate absorption edge).", "Measured on YVO4 (I41/amd): volume 13.28 Å³/atom (diffraction)."], "notes_on_the_results": {"notes": ["The crystal's relaxation began in space group C2/c with 12 atoms in the primitive cell, and ended within 0.03 Å of the higher symmetry of space group I4_1/a.", "Through its 8 O, Y shares edges with 4 Y, and corners with 8 V. Through its 4 O, V shares corners with 8 Y.", "The crystal lies 24 meV per atom above another structure of this formula, a measured one (COD 9009764) in space group I4_1/amd. That structure has a formation energy of −3.294 eV per atom and 13.3 Å³ per atom, and is listed with 12 atoms in its primitive cell. On its own mesh of k-points, that structure's gap is 3.3 eV in r²SCAN.", "The V₂O₅ in the mixture lies 12 meV per atom below a measured form, which is in space group Pmmn (COD 2020756).", "The relaxed crystal is itself among the listed phases, one from the Materials Project, and the Materials Project or the COD lists a sample in that entry's space group, which needn't be the relaxed crystal's.", "No moments survive from a start with parallel spins.", "The band gap is direct, at Γ."]}, "run_times": {"relaxation_and_ground_state": ["The learned potential PET-OMat, first guess at the structure, which DFT may not use (12 atoms): 9 s on 4 vCPUs (AMD EPYC).", "r²SCAN single point, 2 runs (12 atoms): 10 s (75 k-points, spin-polarised) and 12 s (256 k-points) on 4 vCPUs (AMD EPYC).", "r²SCAN relaxation (12 atoms, 75 k-points, 8 steps): 13 s on 4 vCPUs (AMD EPYC).", "r²SCAN single point with band energies, 2 runs (12 atoms, 75 k-points): 8 s (bands at 3 k-points) and 16 s (bands at 80 k-points) on 4 vCPUs (AMD EPYC).", "Together these used 4.5 vCPU-minutes."]}}